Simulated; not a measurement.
{"formula": "C5H12CuIN2S", "space_group": "P-1", "property": "electric field gradients and quadrupole couplings", "method": {"name": "r²SCAN+rVV10", "program": "dft", "known_error": "In our tests on 74 crystals, 83 quadrupole couplings of various elements lay typically 10% from the measured ones, and within 25% four times in five, though small ones can be far off."}, "notes": ["The gradients are for atoms at rest. Vzz is the tensor's principal value of largest size. A coupling is the size of eQVzz/h, for the isotope's tabulated quadrupole moment Q (Stone, IAEA, INDC(NDS)-0833, 2021). A site's number counts its element's sites in the structure's order.", "Spin–orbit coupling is left out, which can move the gradients at and beside I. In our tests it moved some heavy elements' by next to nothing, and Bi's in Bi₂Se₃ by over half.", "Our tests had no ²H, and no ¹⁴N in a molecule. Where water or a CH₃, NH₃ or NH₄ group turns, a measured coupling is an average, and can be far smaller.", "The remaining notes are on the crystal's structure and ground state.", "r²SCAN binds monovalent Cu in halides too weakly against divalent Cu and the metal, by 0.3 to 0.5 eV for each Cu atom in our tests against measurement. So it makes the real CuCl, CuBr and CuI unstable, and halides with less Cu too stable.", "r²SCAN+rVV10 puts Cu's and Ag's filled d levels too high, so such a compound's gap is typically 0.6 to 1.1 eV too narrow, and can close."], "structure": {"cell": {"a": 5.83, "b": 7.522, "c": 11.265, "alpha": 103.64, "beta": 94.93, "gamma": 89.76}, "sites": [["N", "2i", 0.0206, 0.3124, 0.1802], ["N", "2i", 0.1046, 0.202, 0.5711], ["H", "2i", 0.0109, 0.9691, 0.8256], ["H", "2i", 0.029, 0.4075, 0.8147], ["H", "2i", 0.059, 0.253, -0.0095], ["H", "2i", 0.0612, 0.379, 0.3735], ["H", "2i", 0.2311, 0.83, 0.7531], ["H", "2i", 0.2309, 0.8801, 0.9165], ["H", "2i", 0.2406, 0.5106, 0.7469], ["H", "2i", 0.2408, 0.5622, 0.9104], ["H", "2i", 0.272, 0.4065, 0.0848], ["H", "2i", 0.2805, 0.167, 0.0811], ["H", "2i", 0.2794, 0.47, 0.3017], ["H", "2i", 0.2734, 0.2305, 0.3], ["Cu", "2i", 0.4057, 0.1072, 0.5978], ["C", "2i", 0.0879, 0.7918, 0.467], ["C", "2i", 0.1242, 0.8548, 0.8297], ["C", "2i", 0.1342, 0.5299, 0.8236], ["C", "2i", 0.1697, 0.2824, 0.076], ["C", "2i", 0.1705, 0.3511, 0.298], ["S", "2i", 0.3565, 0.7817, 0.5235], ["I", "2i", 0.4166, 0.8146, 0.1743]], "relaxed_in": "r²SCAN+rVV10", "starting_structure": "a measured one from the Crystallography Open Database"}, "values": {"sites": {"N1": {"Vzz_1e21_V_per_m2": -0.192, "asymmetry": 0.19, "isotope": "14N", "quadrupole_coupling_size_MHz": 0.095, "highest_NQR_line_MHz": 0.076}, "N2": {"Vzz_1e21_V_per_m2": -3.57, "asymmetry": 0.18, "isotope": "14N", "quadrupole_coupling_size_MHz": 1.77, "highest_NQR_line_MHz": 1.4}, "H1": {"Vzz_1e21_V_per_m2": 2.64, "asymmetry": 0.08, "isotope": "2H", "quadrupole_coupling_size_MHz": 0.182, "highest_NQR_line_MHz": 0.141}, "H2": {"Vzz_1e21_V_per_m2": 2.66, "asymmetry": 0.08, "isotope": "2H", "quadrupole_coupling_size_MHz": 0.184, "highest_NQR_line_MHz": 0.142}, "H3": {"Vzz_1e21_V_per_m2": 2.69, "asymmetry": 0.07, "isotope": "2H", "quadrupole_coupling_size_MHz": 0.186, "highest_NQR_line_MHz": 0.143}, "H4": {"Vzz_1e21_V_per_m2": 2.75, "asymmetry": 0.08, "isotope": "2H", "quadrupole_coupling_size_MHz": 0.19, "highest_NQR_line_MHz": 0.146}, "H5": {"Vzz_1e21_V_per_m2": 2.67, "asymmetry": 0.08, "isotope": "2H", "quadrupole_coupling_size_MHz": 0.185, "highest_NQR_line_MHz": 0.142}, "H6": {"Vzz_1e21_V_per_m2": 2.7, "asymmetry": 0.08, "isotope": "2H", "quadrupole_coupling_size_MHz": 0.186, "highest_NQR_line_MHz": 0.143}, "H7": {"Vzz_1e21_V_per_m2": 2.74, "asymmetry": 0.08, "isotope": "2H", "quadrupole_coupling_size_MHz": 0.189, "highest_NQR_line_MHz": 0.146}, "H8": {"Vzz_1e21_V_per_m2": 2.7, "asymmetry": 0.07, "isotope": "2H", "quadrupole_coupling_size_MHz": 0.187, "highest_NQR_line_MHz": 0.144}, "H9": {"Vzz_1e21_V_per_m2": 2.66, "asymmetry": 0.07, "isotope": "2H", "quadrupole_coupling_size_MHz": 0.184, "highest_NQR_line_MHz": 0.141}, "H10": {"Vzz_1e21_V_per_m2": 2.67, "asymmetry": 0.07, "isotope": "2H", "quadrupole_coupling_size_MHz": 0.185, "highest_NQR_line_MHz": 0.142}, "H11": {"Vzz_1e21_V_per_m2": 2.67, "asymmetry": 0.08, "isotope": "2H", "quadrupole_coupling_size_MHz": 0.185, "highest_NQR_line_MHz": 0.142}, "H12": {"Vzz_1e21_V_per_m2": 2.67, "asymmetry": 0.09, "isotope": "2H", "quadrupole_coupling_size_MHz": 0.185, "highest_NQR_line_MHz": 0.143}, "Cu": {"Vzz_1e21_V_per_m2": -3.38, "asymmetry": 0.2, "Vzz_axis": "towards a neighbouring N", "isotope": "63Cu", "quadrupole_coupling_size_MHz": 18.0, "highest_NQR_line_MHz": 9.05}, "C1": {"Vzz_1e21_V_per_m2": -2.77, "asymmetry": 0.06}, "C2": {"Vzz_1e21_V_per_m2": 4.19, "asymmetry": 0.06}, "C3": {"Vzz_1e21_V_per_m2": 4.11, "asymmetry": 0.04}, "C4": {"Vzz_1e21_V_per_m2": 4.05, "asymmetry": 0.03}, "C5": {"Vzz_1e21_V_per_m2": 4.08, "asymmetry": 0.02}, "S": {"Vzz_1e21_V_per_m2": 21.1, "asymmetry": 0.19, "isotope": "33S", "quadrupole_coupling_size_MHz": 35.3, "highest_NQR_line_MHz": 17.8}, "I": {"Vzz_1e21_V_per_m2": 21.6, "asymmetry": 0.13, "isotope": "127I", "quadrupole_coupling_size_MHz": 360, "highest_NQR_line_MHz": 107}}}, "ground_state": {"method": "r²SCAN+rVV10", "program": "dft", "energy_above_hull_meV_per_atom": 159, "magnetic_order": "none"}, "notes_on_the_results": {"notes": ["By Löwdin's projections, Cu's d orbitals hold 9.80 electrons, and dxy + dx²−y² − (dxz + dyz)/2 − dz² is +0.05, with z along the axis of Vzz. These counts move charge from anions to cations, so they compare only between sites with like neighbours, and to about 0.03 electron. A positive imbalance makes Vzz more positive, but uneven p orbitals, which aren't counted, often outweigh it.", "The remaining notes are on the crystal's structure and ground state.", "Its volume ends 7% smaller than in the measured structure from which it began. The calculation leaves out thermal and zero-point expansion."]}, "run_times": {"this_property": ["r²SCAN+rVV10 single point with electric field gradients (44 atoms, 90 k-points): 23 s on 16 vCPUs (AMD EPYC).", "r²SCAN+rVV10 single point (44 atoms, 90 k-points): 32 s on 16 vCPUs (AMD EPYC).", "Together these used 15 vCPU-minutes."]}}